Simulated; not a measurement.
{"formula": "LiPbCeBr6", "space_group": "P-31c", "property": "orbital make-up of the electronic states", "method": {"name": "r²SCAN+U (U = 1 eV on Ce), with Löwdin's projections of the states", "program": "dft", "known_error": "We haven't tested it with a U on an f shell, and without a U another choice of orbitals often changes a share by 10 to 60% of itself, and typically moves a centre by 0.1 eV, or by 0.3 for an early metal's d and 0.7 for a metal's p."}, "notes": ["The DFT code projects the states on free atoms' orbitals, made orthogonal by Löwdin's method, and our own script averages over energy, so counts and shares are approximate.", "A shell's centre is the mean energy of the middle 80% of its filled states, over all its element's atoms, and its marks are the means around their 10% and 90% points. Its count includes its share of the bonds, so a formally empty shell has one too.", "Energies are from the valence-band top, and states are counted down to −12 eV, or −17 for Pb 6s, Pb 6p, Ce 5d and Br 4p. A shell may have gaps between its marks, so its centre is a mean and needn't be a level. Weight in a distant band can pull a mark far out, and the centre too.", "The U lowers the filled states of the shell that it acts on and raises the empty ones, so these figures depend on its size.", "The shares of the highest filled and the lowest empty state are means over any states that are degenerate with them. Those within 0.3 eV can differ, since a flatter band nearby can outweigh that state.", "The rest of the states lies in shells that aren't named, such as most elements' outer s, or in no orbital, as between the atoms. Most metals' empty p shells aren't projected on, so their neighbours' counts and shares take in part of that weight.", "The d shell of Ce is wide enough to take in part of the neighbours' states, so its weight in the filled states can be too high.", "These states are calculated without spin–orbit coupling, which would split Br 4p, Ce 4f and Pb 6p.", "The remaining notes are on the crystal's structure and ground state.", "In our tests on UO₂, CeO₂ and CeF₃, the gap in r²SCAN+U was about 1 to 3 eV too narrow (against the measured gaps in Chen and Kaltsoyannis, J. Phys. Chem. C 126, 11426, 2022; Lukens et al., Chemical Science, 2023; and Itoh et al., Journal of Luminescence, 2009).", "With spin–orbit coupling a gap in r²SCAN+U is usually too narrow, so it needn't be nearer the real one than the gap without.", "r²SCAN+U can choose the wrong magnetic order, or give one to a crystal that really has none."], "caution": "The crystal's structure or ground state is in some doubt; see the notes after the results.", "structure": {"cell": {"a": 7.216, "c": 13.245}, "sites": [["Li", "2c", "1/3", "2/3", 0.25], ["Pb", "2b", 0, 0, 0], ["Ce", "2d", "2/3", "1/3", 0.25], ["Br", "12i", 0.0163, 0.3581, 0.1285]], "relaxed_in": "r²SCAN+U (U = 1 eV on Ce)", "starting_structure": "a calculated one from the Alexandria database"}, "values": {"filled_shells": {"Pb 6s": {"electrons_per_atom": 2.0, "centre_eV": -7.29, "lower_mark_eV": -8.2, "upper_mark_eV": -1.6}, "Pb 6p": {"electrons_per_atom": 1.3, "centre_eV": null, "lower_mark_eV": null, "upper_mark_eV": -2.3}, "Ce 5d": {"electrons_per_atom": 1.6, "centre_eV": null, "lower_mark_eV": null, "upper_mark_eV": -1.8}, "Ce 4f": {"electrons_per_atom": 1.2, "centre_eV": -0.13, "lower_mark_eV": -1.7, "upper_mark_eV": 0.0}, "Br 4p": {"electrons_per_atom": 5.4, "centre_eV": -2.28, "lower_mark_eV": -3.4, "upper_mark_eV": -1.4}}, "shares_within_0.3_eV_of_the_valence_band_top_percent": {"Ce 4f": 100}, "shares_within_0.3_eV_of_the_conduction_band_bottom_percent": {"Ce 4f": 95, "Br 4p": 3, "Pb 6p": 1, "the rest": 1}, "shares_of_the_highest_filled_state_percent": {"Ce 4f": 100}, "shares_of_the_lowest_empty_state_percent": {"Ce 4f": 94, "Pb 6p": 3, "Br 4p": 2, "the rest": 1}, "other_spins_edge_below_the_valence_band_top_eV": 0.86, "other_spins_edge_above_the_conduction_band_bottom_eV": 0.78, "top_and_bottom_have_opposite_spins": false}, "ground_state": {"method": "r²SCAN+U", "program": "dft", "energy_above_hull_meV_per_atom": 32, "magnetic_order": "ferromagnetic", "kind_of_order_is_decided_in_this_method": false}, "notes_on_the_results": {"notes": ["Part of Pb 6p lies far down, among the s bands, which pull its lower mark down to −14.1 eV, and can pull its centre too, which comes out at −4.33 eV, so neither is given as a value.", "Part of Ce 5d lies far down, among the s bands, which pull its lower mark down to −14.1 eV, and can pull its centre too, which comes out at −3.88 eV, so neither is given as a value.", "The remaining notes are on the crystal's structure and ground state.", "The magnetic order is undecided, since the lowest states are too close to rank with confidence. The spins lie 7.2 Å or more apart and hardly couple, so they would be paramagnetic at all but the lowest temperatures.", "The electrons with a U may settle in several states, and this is the lowest that a search found in this cell."]}, "run_times": {"this_property": ["r²SCAN+U single point with density of states (18 atoms, 48 k-points, 405-point k-mesh for the density of states, spin-polarised): 32 s on 16 vCPUs (AMD EPYC)."]}}